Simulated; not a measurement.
{"formula": "Cs3AgF5", "space_group": "P4/mbm", "property": "magnetic ground state among collinear orders", "method": {"name": "r²SCAN", "program": "dft", "known_error": "On insulators without a U in our tests, it told rightly whether a magnet has a net moment or is an antiferromagnet in 124 of 135, missed measured ordered moments by 0.4 μB on average, and gave an order to 9 of 22 that really have none. Its competing phases and elements may have used any of our builds. Put on one zero, their energies agreed within 0.13 meV per atom in nine of ten, but about one magnetic run in fifty ended in another state."}, "notes": ["The moments are spins alone, and a site's is that within a sphere whose radius is about 0.4 of its atom's shortest bond.", "A label such as F2 counts that element's sites, in the structure's order."], "caution": "Some of these results are doubtful; see the notes after them.", "structure": {"cell": {"a": 7.82, "c": 6.872}, "sites": [["Cs", "2a", 0, 0, 0], ["Cs", "4h", 0.1732, 0.6732, 0.5], ["Ag", "2d", 0, 0.5, 0], ["F", "2b", 0, 0, 0.5], ["F", "8k", 0.3644, 0.8644, 0.2056]], "relaxed_in": "r²SCAN", "starting_structure": "a calculated one from the Alexandria database"}, "values": {"magnetic_order": "ferromagnetic", "kind_of_order_is_decided_in_this_method": false, "net_moment_μB_per_formula_unit": 1.0, "magnetisation_T": 0.055, "site_moments_μB": {"Ag": 0.53, "F2": 0.12}, "list_of_orders": [{"order": "spins opposed in all of the Ag–Ag pairs at 5.53 Å and all at 6.87 Å", "energy_meV_per_magnetic_atom": 0.0}, {"order": "parallel spins", "energy_meV_per_magnetic_atom": 0}, {"order": "spins opposed in half of the Ag–Ag pairs at 5.53 Å and none at 6.87 Å", "energy_meV_per_magnetic_atom": 0.1}, {"order": "spins opposed in half of the Ag–Ag pairs at 5.53 Å and all at 6.87 Å", "energy_meV_per_magnetic_atom": 0.1}]}, "ground_state": {"method": "r²SCAN", "program": "dft", "energy_above_hull_meV_per_atom": 41}, "notes_on_the_results": {"notes": ["By their coarse meshes of k-points, the list's energies can be several meV off.", "The lowest orders that were compared lie within 1 meV per magnetic atom of each other, so in this method the crystal would order only below about 10 K, if at all, unless other pairs of spins couple more strongly.", "The magnetic order is undecided, since the lowest states are too close to rank with confidence. One of them has opposed spins and no net moment, and the values are for another.", "This is the lowest state found from seven collinear starts. The list's distances and energies, per Ag, are from rougher runs with fewer k-points, on the structure relaxed from parallel spins. The list leaves out further states, from +0.1 up.", "Without a U, the gap in r²SCAN of a compound with moments on an open d shell can be several times too narrow."]}}